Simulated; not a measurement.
{"material": "amorphous Ta₀.₉Hf₀.₁O₂.₄₅ on monolayer MoS₂", "family": "amorphous insulators on monolayer channels", "design": {"channel": "MoS2", "host": "Ta", "guest": "Hf", "share": 0.1, "nitrogen": 0}, "what": "one periodic stack of amorphous Ta₀.₉Hf₀.₁O₂.₄₅ and monolayer MoS₂, with two interfaces", "formula": "Hf3Mo12Ta28H8O80S24", "method": "A stack is periodic, with one perfect trigonal prismatic sheet of 12 formula units between the two faces of a film of the insulator. The film was melted and quenched alone by the learned potential PET-MAD, with every mass set to 25 u, and four hydrogens on each face, which extra anions balance (two H₂O in an oxide). Restraints kept it within 21 Å, the anions apart, and each hydrogen on an anion near its face. That potential, with D3's dispersion, laid the sheet on the film and set the stack's height. Then r²SCAN+rVV10 relaxed its atoms for up to about eight steps at Γ, and r²SCAN at one other k-point lined up the sheet and the film's middle by the potentials at their atoms. The insulator's edges are medians over 6 cells of the glass alone, which PET-MAD quenched and r²SCAN relaxed. They are from PBE0 with 1/ε∞ of exact exchange, in one snapshot of PET-MAD's zero-point and 300 K vibrations. The sheet is cut from the 2H crystal, as r²SCAN+rVV10 relaxes that. Its edges are the free sheet's in HSE06, each moved as spin–orbit coupling moves r²SCAN's. The code is our DFT code, but for the crystal, the spin–orbit shifts and the glass's ε∞, which are VASP's.", "check_against_measurements": {"summary": "This method failed its check, against 20 barriers for holes by photoemission on MoS₂ and WS₂ of one or more layers. A change of insulator was 1.31 eV off (root mean square), where 0.5 was allowed and predicting no change gives 1.28. The values were 1.0 eV off, and the worst, one each of TiO₂ and ZnO, 2.5 eV. Three changes of channel on silica were 0.95 eV off, against 0.57. Six conduction edges by internal photoemission were from 0.4 eV too low to 1.4 eV too high. These figures are from before hydrogen was tethered to the anions in the melt. The channel's gap, which the barrier for electrons subtracts, is unchecked, as are the density, the permittivity and the bonds.", "properties": {}}, "caveats": ["The barriers rest on the dipoles of the film's faces, which the potential and the assumed amount of hydrogen set, and the standard errors leave that out. The potential feels no long-range field, and nothing keeps a film unpolarised. So a stack's barriers are for the film's middle, between faces whose own can differ by 2 eV. An insulator that is grown on a sheet may meet it quite differently, and its screening of the sheet's gap isn't included.", "A stack has a gap if r²SCAN gives it over 0.3 eV at its one k-point. The others are averaged in, and the mean is unsound if they are the majority.", "By our own rule, a cell is partly crystallised if its cations' strongest Bragg peak is over half a perfect crystal's. Glassy ones have 0.15 to 0.4 of it, and some lie between.", "The hybrid's gaps of these glasses can miss those of real films by about 2 eV either way. Silica's is 9.9 eV against a measured 8.9 (Afanas'ev and Stesmans, 2000).", "The quick quench leaves defects in some films, such as molecules of water, or silicon with under four anions."], "this_stack": {"electron_barrier_ev": 0.917, "hole_barrier_ev": 2.62, "r2scan_gap_at_one_k_point_ev": 2.129}, "mean_of_all_stacks": {"electron_barrier_ev": 1.193, "hole_barrier_ev": 2.344, "percent_with_a_gap": 100.0}, "partly_crystallised": false, "strongest_bragg_peak_of_the_cations": 0.235, "closest_pair_across_without_hydrogen": {"atoms": "S–O", "angstrom": 2.96}, "hydrogens_on_no_anion": 0, "oxygens_with_two_or_more_hydrogens": 2, "quench_ps": 13.8, "structure_from_learned_potential": {"lattice_angstrom": [[11.0, 0.0, 0.0], [-5.5, 9.526, 0.0], [0.0, 0.0, 25.115]], "sites_fractional": [["Mo", 0.1682, 0.6681, 0.0507], ["S", 0.8356, 0.3365, 0.9884], ["S", 0.8354, 0.3353, 0.1124], ["Mo", 0.3348, 0.0013, 0.0506], ["S", 0.0014, 0.6684, 0.9893], ["S", 0.0018, 0.6675, 0.1131], ["Mo", 0.1688, 0.1683, 0.0506], ["S", 0.8339, 0.8336, 0.9918], ["S", 0.8345, 0.8356, 0.1134], ["Mo", 0.3345, 0.501, 0.0502], ["S", 0.0018, 0.1685, 0.9887], ["S", 0.0036, 0.1713, 0.1123], ["Mo", 0.5009, 0.8342, 0.0507], ["S", 0.1685, 0.5023, 0.9885], ["S", 0.1684, 0.5016, 0.1122], ["Mo", 0.5013, 0.3347, 0.0507], ["S", 0.1678, 0.0007, 0.9889], ["S", 0.1695, 0.0018, 0.1127], ["Mo", 0.6658, 0.6659, 0.0517], ["S", 0.3353, 0.3347, 0.9886], ["S", 0.3351, 0.3355, 0.1125], ["Mo", 0.8358, 0.0038, 0.0514], ["S", 0.5019, 0.6678, 0.9889], ["S", 0.499, 0.6666, 0.1128], ["Mo", 0.6684, 0.17, 0.0501], ["S", 0.3346, 0.8347, 0.9887], ["S", 0.3348, 0.8351, 0.1127], ["Mo", 0.8349, 0.5015, 0.0509], ["S", 0.5006, 0.1684, 0.9885], ["S", 0.5013, 0.1684, 0.1124], ["Mo", 0.0029, 0.8346, 0.0516], ["S", 0.6682, 0.5016, 0.9892], ["S", 0.6676, 0.5003, 0.1131], ["Mo", 0.0021, 0.3358, 0.0502], ["S", 0.6689, 0.0018, 0.9889], ["S", 0.6682, 0.0045, 0.1118], ["O", 0.6408, 0.4198, 0.5373], ["Hf", 0.3441, 0.2289, 0.6695], ["O", 0.2777, 0.9332, 0.6586], ["O", 0.3942, 0.1403, 0.7326], ["O", 0.6859, 0.141, 0.2485], ["O", 0.8769, 0.0917, 0.6698], ["O", 0.6932, 0.8778, 0.7981], ["O", 0.68, 0.1683, 0.7225], ["O", 0.2652, 0.0111, 0.4511], ["O", 0.7725, 0.2733, 0.6176], ["O", 0.6113, 0.1531, 0.3769], ["Ta", 0.7199, 0.9815, 0.2515], ["O", 0.1406, 0.4285, 0.5514], ["Ta", 0.6149, 0.7262, 0.4845], ["O", 0.5379, 0.2903, 0.6349], ["O", 0.6937, 0.8135, 0.6564], ["O", 0.8876, 0.1367, 0.5655], ["Ta", 0.2504, 0.1627, 0.282], ["Ta", 0.5325, 0.4089, 0.4753], ["O", 0.4553, 0.4415, 0.8128], ["O", 0.9407, 0.7934, 0.4059], ["O", 0.2757, 0.1105, 0.5936], ["O", 0.8779, 0.4512, 0.714], ["Ta", 0.241, 0.4795, 0.6218], ["O", 0.4817, 0.7854, 0.4965], ["Ta", 0.2442, 0.755, 0.6745], ["O", 0.697, 0.6117, 0.4568], ["O", 0.5404, 0.6183, 0.3218], ["O", 0.6087, 0.8466, 0.2089], ["O", 0.7073, 0.3819, 0.4413], ["O", 0.7233, 0.5728, 0.6366], ["O", 0.2223, 0.2691, 0.7355], ["O", 0.1791, 0.3988, 0.8207], ["O", 0.4597, 0.4325, 0.6981], ["O", 0.388, 0.0916, 0.2817], ["O", 0.0531, 0.7367, 0.6244], ["O", 0.7318, 0.8333, 0.5381], ["O", 0.5337, 0.665, 0.7331], ["Ta", 0.7944, 0.964, 0.6055], ["O", 0.2563, 0.5432, 0.6944], ["O", 0.8905, 0.317, 0.4887], ["O", 0.1228, 0.0519, 0.6794], ["O", 0.4705, 0.5338, 0.498], ["O", 0.4028, 0.3502, 0.2858], ["O", 0.0271, 0.3695, 0.6403], ["O", 0.8876, 0.768, 0.2796], ["O", 0.9796, 0.5296, 0.396], ["O", 0.1838, 0.7923, 0.3872], ["Ta", 0.8671, 0.2864, 0.69], ["O", 0.4244, 0.8296, 0.7068], ["O", 0.9651, 0.0134, 0.7768], ["O", 0.2437, 0.315, 0.6292], ["Ta", 0.5355, 0.1384, 0.7689], ["Ta", 0.8555, 0.5924, 0.4249], ["O", 0.3725, 0.6592, 0.8051], ["O", 0.3679, 0.253, 0.498], ["O", 0.1266, 0.2293, 0.3181], ["Hf", 0.3456, 0.478, 0.7584], ["O", 0.9518, 0.6486, 0.4887], ["O", 0.6268, 0.3339, 0.3011], ["Ta", 0.9391, 0.5949, 0.7712], ["O", 0.6481, 0.814, 0.4153], ["Ta", 0.9468, 0.3326, 0.5617], ["Ta", 0.7502, 0.2255, 0.4338], ["O", 0.9502, 0.7702, 0.7892], ["Ta", 0.5515, 0.7808, 0.3508], ["Ta", 0.0691, 0.2406, 0.3853], ["O", 0.9275, 0.9449, 0.8817], ["Ta", 0.1102, 0.9286, 0.6193], ["O", 0.4887, 0.9674, 0.802], ["O", 0.3672, 0.6979, 0.3771], ["O", 0.978, 0.2711, 0.7437], ["O", 0.61, 0.9597, 0.5923], ["O", 0.9203, 0.4975, 0.5717], ["O", 0.0633, 0.5543, 0.8152], ["O", 0.1688, 0.4301, 0.4057], ["Hf", 0.0982, 0.6925, 0.5461], ["O", 0.4798, 0.3816, 0.3984], ["Ta", 0.1795, 0.6199, 0.4107], ["O", 0.0913, 0.1024, 0.4175], ["Ta", 0.3152, 0.0637, 0.5234], ["Ta", 0.563, 0.4554, 0.3332], ["O", 0.4511, 0.5862, 0.6136], ["O", 0.8267, 0.5035, 0.8334], ["O", 0.1468, 0.9953, 0.3279], ["Ta", 0.586, 0.617, 0.6644], ["O", 0.1902, 0.6462, 0.4813], ["Ta", 0.707, 0.4107, 0.6034], ["O", 0.937, 0.9185, 0.6068], ["Ta", 0.5065, 0.8106, 0.7716], ["Ta", 0.1264, 0.9294, 0.3972], ["O", 0.1136, 0.6979, 0.7289], ["Ta", 0.5688, 0.1427, 0.3029], ["Ta", 0.8415, 0.8443, 0.8205], ["O", 0.7531, 0.5682, 0.3545], ["O", 0.1705, 0.1257, 0.2193], ["O", 0.8985, 0.0547, 0.2233], ["O", 0.7523, 0.8848, 0.3125], ["O", 0.7112, 0.6663, 0.8502], ["O", 0.5571, 0.9343, 0.3119], ["O", 0.2316, 0.662, 0.6068], ["O", 0.5109, 0.1298, 0.5269], ["O", 0.726, 0.5532, 0.7498], ["Ta", 0.6453, 0.4867, 0.8144], ["O", 0.3281, 0.8847, 0.5402], ["O", 0.6599, 0.06, 0.4722], ["O", 0.1171, 0.8958, 0.5417], ["O", 0.586, 0.2811, 0.8174], ["O", 0.8808, 0.2031, 0.3887], ["Ta", 0.524, 0.9575, 0.5298], ["Ta", 0.0326, 0.1349, 0.722], ["H", 0.8637, 0.6959, 0.3068], ["H", 0.9984, 0.0837, 0.2193], ["H", 0.9863, 0.8352, 0.2838], ["H", 0.8084, 0.8372, 0.302], ["H", 0.2276, 0.426, 0.8545], ["H", 0.0095, 0.5138, 0.8473], ["H", 0.1323, 0.4568, 0.8169], ["H", 0.9018, 0.909, 0.918]]}, "structure_after_r2scan": {"lattice_angstrom": [[11.0, 0.0, 0.0], [-5.5, 9.526, 0.0], [0.0, 0.0, 25.115]], "sites_fractional": [["Mo", 0.207, 0.6587, 0.0472], ["S", 0.8738, 0.3265, 0.9845], ["S", 0.873, 0.3249, 0.1091], ["Mo", 0.3734, 0.9916, 0.0471], ["S", 0.0403, 0.6592, 0.9853], ["S", 0.0404, 0.6577, 0.1099], ["Mo", 0.2067, 0.1584, 0.0475], ["S", 0.873, 0.8231, 0.9879], ["S", 0.873, 0.8256, 0.1103], ["Mo", 0.3735, 0.4918, 0.0472], ["S", 0.0405, 0.1589, 0.9852], ["S", 0.0405, 0.1601, 0.1093], ["Mo", 0.5402, 0.8251, 0.0473], ["S", 0.2072, 0.4923, 0.9848], ["S", 0.2065, 0.4916, 0.1093], ["Mo", 0.5397, 0.3248, 0.0473], ["S", 0.206, 0.9913, 0.9854], ["S", 0.2081, 0.9925, 0.1099], ["Mo", 0.7047, 0.6569, 0.0481], ["S", 0.373, 0.3248, 0.9851], ["S", 0.3734, 0.3252, 0.1097], ["Mo", 0.8738, 0.9932, 0.0476], ["S", 0.5402, 0.6582, 0.9852], ["S", 0.5388, 0.6583, 0.1099], ["Mo", 0.7068, 0.1591, 0.0464], ["S", 0.3737, 0.8251, 0.9849], ["S", 0.3738, 0.8253, 0.1095], ["Mo", 0.8732, 0.4921, 0.0473], ["S", 0.5393, 0.1585, 0.9847], ["S", 0.5404, 0.1582, 0.1092], ["Mo", 0.0413, 0.8251, 0.0483], ["S", 0.7058, 0.4918, 0.9852], ["S", 0.706, 0.4906, 0.1099], ["Mo", 0.04, 0.3255, 0.0469], ["S", 0.7073, 0.9916, 0.9847], ["S", 0.7069, 0.9939, 0.1084], ["O", 0.6289, 0.4243, 0.54], ["Hf", 0.3359, 0.2311, 0.6713], ["O", 0.2673, 0.9397, 0.6599], ["O", 0.3849, 0.1452, 0.7349], ["O", 0.6742, 0.1471, 0.2494], ["O", 0.8662, 0.0963, 0.6706], ["O", 0.6794, 0.8789, 0.799], ["O", 0.6701, 0.1715, 0.7259], ["O", 0.257, 0.0145, 0.4514], ["O", 0.762, 0.2756, 0.6187], ["O", 0.6002, 0.1612, 0.3782], ["Ta", 0.7012, 0.9835, 0.2502], ["O", 0.1293, 0.4288, 0.553], ["Ta", 0.6053, 0.731, 0.4851], ["O", 0.5296, 0.294, 0.6374], ["O", 0.6853, 0.8169, 0.6578], ["O", 0.8757, 0.1399, 0.5665], ["Ta", 0.234, 0.1607, 0.2829], ["Ta", 0.5236, 0.4146, 0.4768], ["O", 0.4467, 0.4466, 0.8145], ["O", 0.9284, 0.7954, 0.407], ["O", 0.2672, 0.1153, 0.5945], ["O", 0.8632, 0.4545, 0.7133], ["Ta", 0.2281, 0.4806, 0.624], ["O", 0.4705, 0.7892, 0.496], ["Ta", 0.233, 0.7602, 0.6749], ["O", 0.6888, 0.617, 0.4589], ["O", 0.5293, 0.6212, 0.3225], ["O", 0.5804, 0.8495, 0.2099], ["O", 0.6949, 0.3864, 0.4439], ["O", 0.7134, 0.5773, 0.6383], ["O", 0.2136, 0.272, 0.7379], ["O", 0.1664, 0.4014, 0.8223], ["O", 0.4499, 0.4352, 0.6997], ["O", 0.374, 0.0923, 0.2847], ["O", 0.0448, 0.7426, 0.6247], ["O", 0.7198, 0.8381, 0.5394], ["O", 0.5197, 0.6685, 0.7335], ["Ta", 0.7825, 0.9673, 0.6069], ["O", 0.244, 0.5438, 0.6963], ["O", 0.8768, 0.3209, 0.4906], ["O", 0.1116, 0.0558, 0.6799], ["O", 0.4606, 0.539, 0.4988], ["O", 0.3857, 0.3482, 0.2891], ["O", 0.0156, 0.3736, 0.6416], ["O", 0.8731, 0.7682, 0.2809], ["O", 0.9669, 0.5297, 0.3978], ["O", 0.1702, 0.7935, 0.3891], ["Ta", 0.8535, 0.288, 0.6915], ["O", 0.412, 0.8334, 0.7079], ["O", 0.9521, 0.0161, 0.7763], ["O", 0.2324, 0.3172, 0.6323], ["Ta", 0.524, 0.1412, 0.772], ["Ta", 0.8445, 0.5948, 0.426], ["O", 0.3607, 0.6611, 0.8072], ["O", 0.3586, 0.2574, 0.499], ["O", 0.1079, 0.225, 0.3186], ["Hf", 0.3358, 0.4812, 0.7604], ["O", 0.9429, 0.6524, 0.49], ["O", 0.6127, 0.3372, 0.301], ["Ta", 0.9268, 0.5986, 0.771], ["O", 0.6378, 0.8166, 0.4153], ["Ta", 0.9355, 0.3359, 0.5632], ["Ta", 0.7384, 0.2291, 0.435], ["O", 0.936, 0.7726, 0.7881], ["Ta", 0.5415, 0.7849, 0.351], ["Ta", 0.0559, 0.2413, 0.3861], ["O", 0.9153, 0.9518, 0.8813], ["Ta", 0.1009, 0.9346, 0.6194], ["O", 0.474, 0.9686, 0.8041], ["O", 0.3572, 0.7025, 0.378], ["O", 0.9693, 0.2776, 0.7441], ["O", 0.5975, 0.9616, 0.5938], ["O", 0.9105, 0.5024, 0.5737], ["O", 0.0554, 0.5632, 0.8145], ["O", 0.1562, 0.4313, 0.4057], ["Hf", 0.089, 0.6973, 0.5466], ["O", 0.4698, 0.3881, 0.4001], ["Ta", 0.1691, 0.6216, 0.4113], ["O", 0.0823, 0.1055, 0.4185], ["Ta", 0.3061, 0.0689, 0.5235], ["Ta", 0.5501, 0.4578, 0.334], ["O", 0.4396, 0.5882, 0.6152], ["O", 0.819, 0.5075, 0.8341], ["O", 0.1288, 0.9917, 0.3285], ["Ta", 0.574, 0.6194, 0.6661], ["O", 0.1793, 0.6458, 0.482], ["Ta", 0.6988, 0.4161, 0.6054], ["O", 0.9278, 0.9252, 0.6064], ["Ta", 0.4924, 0.8133, 0.7734], ["Ta", 0.1138, 0.9322, 0.3984], ["O", 0.1007, 0.7005, 0.7285], ["Ta", 0.5566, 0.1463, 0.304], ["Ta", 0.8289, 0.848, 0.8211], ["O", 0.7406, 0.5682, 0.3565], ["O", 0.1588, 0.1219, 0.2196], ["O", 0.8784, 0.0505, 0.2206], ["O", 0.7375, 0.8866, 0.3108], ["O", 0.7046, 0.6706, 0.8523], ["O", 0.5476, 0.9426, 0.3142], ["O", 0.2215, 0.665, 0.6079], ["O", 0.501, 0.1327, 0.5278], ["O", 0.71, 0.5526, 0.7518], ["Ta", 0.6361, 0.4893, 0.8175], ["O", 0.317, 0.8874, 0.5409], ["O", 0.6487, 0.063, 0.4729], ["O", 0.108, 0.9013, 0.542], ["O", 0.5761, 0.2836, 0.8208], ["O", 0.8679, 0.2042, 0.3906], ["Ta", 0.5128, 0.959, 0.5308], ["Ta", 0.0239, 0.1406, 0.7229], ["H", 0.848, 0.6952, 0.3079], ["H", 0.9772, 0.078, 0.2164], ["H", 0.9718, 0.8351, 0.286], ["H", 0.7935, 0.8383, 0.3004], ["H", 0.213, 0.4287, 0.8564], ["H", 0.0056, 0.5288, 0.8479], ["H", 0.12, 0.4595, 0.8178], ["H", 0.9038, 0.9082, 0.9165]]}, "definitions": "The barrier for holes is the channel's valence edge less the insulator's, and that for electrons is the insulator's conduction edge less the channel's. By our own rule, the glass's valence edge passes over one filled level for every 20 anions, which in oxides usually puts it 0.2 to 0.7 eV under the highest, and with nitrogen can put it further. Its conduction edge passes over up to as many empty levels that are spread over fewer than ten atoms.", "run_times": ["r²SCAN and HSE06 on the channel in our DFT code, 2 runs (3 to 12 atoms): 8 to 30 s each on 16 vCPUs (AMD EPYC, Intel Xeon).", "melt, quench and vibrations of the glass with PET-MAD, 6 runs (100 atoms): 1,590 to 1,985 s each on 4 vCPUs (AMD EPYC).", "r²SCAN relaxation of the glass in our DFT code, 6 runs (100 atoms): 165 to 435 s each on 16 vCPUs (AMD EPYC, Intel Xeon).", "levels of the glass in our DFT code, once with HSE06 and twice with dielectric-dependent PBE0, 6 runs (100 atoms): 236 to 501 s each on 16 vCPUs (AMD EPYC).", "melt and quench of the film with PET-MAD, 16 runs (119 atoms): 1,357 to 2,271 s each on 4 vCPUs (AMD EPYC, Intel Xeon).", "relaxation of the sheet on the film with PET-MAD and D3, 16 runs (155 atoms): 177 to 1,495 s each on 4 vCPUs (AMD EPYC, Intel Xeon).", "r²SCAN+rVV10 relaxation of the stack in our DFT code, 16 runs (155 atoms): 76 to 214 s each on 16 vCPUs (AMD EPYC, Intel Xeon)."]}